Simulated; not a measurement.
{"formula": "FrTlI2", "space_group": "R-3m", "property": "refractive index and optical absorption", "method": {"name": "r²SCAN with spin–orbit coupling, by independent particles, with the shift that would give HSE06's gap without the coupling, and without excitons, local fields or phonons", "program": "dft", "known_error": "In our tests it missed 15 measured gaps of compounds of Tl, Pb or Bi by 0.4 eV on average, mostly too low, and eight refractive indices were 4% too high."}, "notes": ["Each transition is smeared by 0.1 eV, which limits how well an onset is placed.", "In our tests on five halides of Tl or Pb, HSE06's gap with the coupling was 0.4 to 1.0 eV narrower than the measured one.", "The remaining notes are on the crystal's structure and ground state.", "Nearly all the compounds of Fr from which the hull is built are copies of like elements' compounds, so a missing competing phase is likelier than usual.", "Without spin–orbit coupling, the gap in r²SCAN+rVV10 of a halide of Tl or Pb is typically about 10% too narrow.", "With spin–orbit coupling a gap in r²SCAN+rVV10 is usually too narrow, so it needn't be nearer the real one than the gap without."], "structure": {"cell": {"a": 5.172, "c": 25.951}, "sites": [["Fr", "3a", 0, 0, 0], ["Tl", "3b", 0, 0, 0.5], ["I", "6c", 0, 0, 0.2391]], "relaxed_in": "r²SCAN+rVV10", "starting_structure": "a guess, made by putting other elements into another crystal's structure, with its cell estimated from like compounds, by learned potentials and a fit to DFT's volumes"}, "values": {"refractive_index_at_long_wavelengths": 2.02, "electronic_permittivity": 4.06, "refractive_index_at_589_nm": 2.12, "refractive_index_at_589_nm_by_polarisation": {"across c": 2.13, "along c": 2.09}, "birefringence_at_long_wavelengths": 0.035, "birefringence_at_589_nm": 0.05, "abbe_number": 13, "onset_of_direct_absorption_at_1_per_μm_eV": 3.52, "onset_above_band_gap_eV": 0.2, "onset_of_direct_absorption_at_10_per_μm_eV": 3.82, "direct_absorption_at_589_nm_per_μm": 0, "efficiency_of_an_ideal_solar_cell_0.5_μm_thick_by_direct_absorption_percent": 1.2}, "ground_state": {"method": "r²SCAN+rVV10", "program": "dft", "energy_above_hull_meV_per_atom": 53, "magnetic_order": "none"}, "notes_on_the_results": {"notes": ["Every transition is moved up by 0.38 eV, which without the coupling would make the least direct gap 3.86 eV, as in HSE06. The coupling narrows r²SCAN's least direct gap by 0.41 eV, to 3.07 eV, which the shift makes 3.45 eV. It narrows r²SCAN's band gap by 0.33 eV, and the same change turns the 3.65 eV in HSE06 into 3.32 eV.", "The polarisations' onsets lie close together: their spread, from where one reaches 1 per μm to where all do, is 0.06 eV.", "Up to 10 eV, the mean ε₂, smoothed by 0.1 eV, has peaks of 6.2 at 5.9 eV and 2.9 at 8.5 eV.", "Without the coupling, by the same functional and shift, absorption would reach 1 per μm at 4.04 eV, which is 0.39 eV above its band gap of 3.65 eV; the spread between polarisations would be 0.24 eV; the index at 589 nm would be 2.06; the Abbe number would be 16.4; a film's efficiency would be 0.0%."]}, "run_times": {"this_property": ["r²SCAN single point, 2 runs (4 atoms): 6 s (49 k-points) and 8 s (196 k-points) on 4 vCPUs (Intel Xeon).", "r²SCAN single point with band energies, 2 runs (4 atoms, 49 k-points): 8 s (bands at 17 k-points) and 10 s (bands at 36 k-points) on 4 vCPUs (Intel Xeon).", "HSE06 single point with band energies (4 atoms, 32 k-points, bands at 1 k-point): 15 s on 16 vCPUs (Intel Xeon).", "r²SCAN+SOC single point with band energies (4 atoms, 49 k-points, with a search for the band edges over many further k-points): 1.8 min on 16 vCPUs (Intel Xeon).", "r²SCAN+SOC single point with independent-particle optics (4 atoms, 108 k-points, 6,912-point k-mesh for the optics, 66 empty bands): 18 min on 16 vCPUs (Intel Xeon).", "r²SCAN single point with independent-particle optics (4 atoms, 108 k-points, 6,912-point k-mesh for the optics, 33 empty bands): 81 s on 16 vCPUs (Intel Xeon).", "r²SCAN single point with independent-particle optics (4 atoms, 108 k-points, 33 empty bands, k·p interpolation between the k-points): 3.8 min on 4 vCPUs (Intel Xeon).", "Together these used 6.0 vCPU-hours."]}}